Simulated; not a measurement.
{"formula": "CdS2", "space_group": "Pa-3", "property": "effective masses", "method": {"name": "r²SCAN without spin–orbit coupling or phonons, as the bare bands' conductivity masses, averaged over each edge's carriers at 300 K", "program": "The DFT code and BoltzTraP2 26.3.1", "known_error": "In our tests against HSE06 with spin–orbit coupling, r²SCAN's mean masses were 8% off for the electrons of 12 semiconductors and 13% off for the holes of nine, which were mostly too light."}, "notes": ["The distance to the next band is the least at one k-point, among the states within 0.1 eV of the edge.", "Spin–orbit coupling splits a degenerate valence top, and in our tests on nine cubic crystals made the holes' density-of-states mass 1.8 times lighter.", "Coordinates of k are in the reciprocal axes of the conventional cell.", "The remaining notes are on the crystal's structure and ground state.", "The gap in r²SCAN is typically 20 to 30% too narrow, by our tests."], "structure": {"cell": {"a": 6.346}, "sites": [["Cd", "4a", 0, 0, 0], ["S", "8c", 0.4054, 0.4054, 0.4054]], "relaxed_in": "r²SCAN", "starting_structure": "a calculated one from the Materials Project"}, "values": {"electron_mass_mₑ": 0.64, "electron_density_of_states_mass_mₑ": 2.4, "effective_density_of_conduction_states_at_300_K_per_cm3": 9.2e+19, "conduction_bottom_at": "near k = (0.2, 0.2, 0.2)", "distance_to_the_next_conduction_band_eV": 0.64, "hole_mass_mₑ": 0.58, "hole_density_of_states_mass_mₑ": 1.5, "effective_density_of_valence_states_at_300_K_per_cm3": 4.6e+19, "valence_top_at": "Γ", "distance_to_the_next_valence_band_eV": 0.0}, "ground_state": {"method": "r²SCAN", "program": "dft", "energy_above_hull_meV_per_atom": 51, "magnetic_order": "none"}, "notes_on_the_results": {"notes": ["Two bands meet at the valence top."]}, "run_times": {"this_property": ["r²SCAN single point with band energies, 2 runs (12 atoms, 54 k-points): 6 s (bands at 1 k-point) and 11 s (bands at 22 k-points) on 4 vCPUs (AMD EPYC).", "r²SCAN single point with band energies, 5 runs (12 atoms, 54 k-points): from 8 s (bands at 93 k-points) to 14 s (bands at 252 k-points) on 16 vCPUs (AMD EPYC), summing to 55 s.", "BoltzTraP2, band interpolation and Boltzmann transport (12 atoms, 9 bands, 462 irreducible k-points): 13 s on 4 vCPUs (AMD EPYC).", "Together these used 17 vCPU-minutes."]}}